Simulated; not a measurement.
{"formula": "BN", "space_group": "P6_3/mmc", "property": "point defect", "of": {"defect": "O on N's site"}, "method": {"name": "r²SCAN+rVV10 supercell at one k-point, searched from several starting structures in PBEsol, corrected for its size, and set against HSE06's band edges", "program": "VASP 6.6.1, with our DFT code for the band edges and the permittivity, and pydefect 0.10.1 for the correction", "known_error": "Twenty donors' levels were 0.15 eV from measured ones on average, but the seven deeper than 0.1 eV were 0.4 off and the worst 1.4; formation energies were 0.5 eV off for Schottky and Frenkel pairs, nearly all in halides, and a like calculation of neutral oxygen vacancies was 0.8 eV off."}, "notes": ["Charges from +1 to −1 were calculated, in a supercell of 80 atoms whose images lie 9.6 Å apart. There, at one mean-value k-point, away from Γ, VASP relaxed seven defect structures with PBEsol, and then, with r²SCAN+rVV10, the best at each charge that the defect held. A relaxation stops, often at its first step in the second functional, once it is predicted to gain under 4 meV more in the first or 8 meV in the second, and that gain is counted. One that runs out of steps may have up to 50 meV left. The size correction (after Kumagai and Oba) uses a static permittivity of 2.6 to 6.0 by axis.", "Only the nearest neighbours are listed, so longer bonds may be left out.", "The remaining notes are on the crystal's structure and ground state.", "The gap in r²SCAN+rVV10 is typically 20 to 30% too narrow, by our tests."], "caution": "Some of these results are doubtful; see the notes after them.", "structure": {"cell": {"a": 2.499, "c": 7.006}, "sites": [["B", "2c", "1/3", "2/3", 0.25], ["N", "2b", 0, 0, 0.25]], "relaxed_in": "r²SCAN+rVV10", "starting_structure": "a calculated one from the Materials Project"}, "values": {"stable_charges": null, "transition_levels": null, "formation_energy_with_fermi_level_at_valence_band_top_eV": null, "formation_energy_with_fermi_level_in_mid_gap_eV": null}, "ground_state": {"method": "r²SCAN+rVV10", "program": "our DFT code", "energy_above_hull_meV_per_atom": 14, "magnetic_order": "none"}, "notes_on_the_results": {"notes": ["The band edges are HSE06's, by our DFT code, 4.8 eV apart. Aligned by the mean electrostatic potential, HSE06's valence-band top lies 0.51 eV below r²SCAN+rVV10's, and its conduction-band bottom 0.26 eV above r²SCAN+rVV10's, whose gap is 3.99 eV with the supercell's settings. Unless it is said below, a deep level stays put while those edges move, so its depth changes by that edge's shift.", "The defect's levels aren't settled, since at a charge of 0 and −1 the whole cell rearranged. Started from the same rearrangement, the perfect supercell falls by 0.48 eV in PBEsol, so at the search's rough settings the crystal itself isn't stable.", "The study goes on without counting those runs of the defect, so none of the numbers below is settled. As the Fermi level rises through the gap, the defect's charge goes from +1 to 0. (+1/0) lies 3.66 eV above the valence-band top and 1.11 eV below the conduction-band bottom: its electron traps itself on a single B (one with 2 N and 1 O neighbours). That comes from the closed shell's own orbital, counted from the band edge, which avoids the self-interaction that spreads such a carrier. This level moves with that edge, so HSE06's shift is no part of its depth.", "At a charge of +1, it has 3 B at 1.48 Å, where N had 3 B at 1.44 Å. At a charge of 0 the defect has the trapped electron. 52% of its orbital is on one B, with 17% in all on two N and 8% on one O nearby. The B's 2 bonds to N, of 1.41 Å, lengthen by 0.06 Å, and its bond to O, of 1.48 Å, lengthens by 0.13 Å. The B moves 0.42 Å out of the plane of those three.", "Formation energy, not settled: 1.21 eV with the Fermi level in mid-gap (−1.17 eV at the valence-band top and 2.48 eV at the conduction-band bottom), under the conditions of growth that favour the defect most, with chemical potentials, counted from the elements at 0 K, of −4.17 eV for O and −2.60 eV for N, in equilibrium with solid B₆O from the Materials Project and solid B₂O₃ from the Materials Project. Where the energy is below zero, the defect would form until it had moved the Fermi level.", "At a charge of 0 the defect can capture a hole from the valence-band top, which frees 3.66 eV. Its luminescence isn't settled, since its levels aren't, so these numbers are only for information. The atoms then move, by 1.8 amu^½ Å in mass-weighted distance, and give 1.53 eV to phonons, so the emission peaks at 2.13 eV. Of that relaxation, 0.13 eV is the correction for the cell's size, mostly for the ions' polarisation beyond it. The motion and its forces are only those within the cell. By the forces that set off that motion, the phonons' mean energy is 98 meV, and so the Huang–Rhys factor is 16. That makes the band 0.91 eV wide at half its height in the cold, and 0.93 eV at 300 K. The two states' parabolas cross 0.74 eV up, which is the classical barrier to capture without light. Any error in HSE06's gap passes into these energies.", "At a charge of 0 and −1 at least one starting structure didn't settle, or rearranged the whole cell, and is left out.", "These further numbers aren't settled. States at a charge of 0 and −1 aren't counted, since the whole cell rearranged. If they are counted, then by r²SCAN+rVV10's own states, at +1, 0 and −1, without the trapped one, (+1/−1) lies 1.42 eV below the conduction-band bottom, and the uncounted state at a charge of 0 misses being stable by 0.22 eV. A rearranged cell's energy may include the 0.48 eV that the perfect supercell gains too.", "The remaining notes are on the crystal's structure and ground state.", "The crystal lies 14 meV per atom above another structure of this formula, a measured one (COD 9008997) in space group P6_3/mmc too but with its atoms arranged differently."]}, "run_times": {"this_property": ["Our DFT code, r²SCAN single point, 2 runs (4 atoms): 4 s (324 k-points) and 4 s (1,350 k-points) on 4 vCPUs (AMD EPYC).", "Our DFT code, r²SCAN single point with band energies, 4 runs (4 atoms): from 4 s (324 k-points, bands at 154 k-points) to 4 s (576 k-points, bands at 4 k-points) on 4 vCPUs (AMD EPYC), summing to 16 s.", "Our DFT code, HSE06 single point with band energies (4 atoms, 192 k-points, bands at 3 k-points): 6 s on 16 vCPUs (AMD EPYC).", "Our DFT code, r²SCAN DFPT Γ-point phonons, permittivity and Born charges with their ground state (4 atoms, 324 k-points, 324-point k-mesh for the density and further k-points of its own for the field's response): 9 s on 4 vCPUs (AMD EPYC).", "pydefect, finite-size charge corrections, 10 runs: 2 s each on 4 vCPUs (AMD EPYC), summing to 20 s.", "Its runs, timed or not, include those on the perfect crystal, and any on an element, but not those behind its hull of competing phases."]}}